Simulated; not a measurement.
{"formula": "Pd5AuAs", "space_group": "P4/mmm", "property": "relaxed structure and formation energy", "method": {"name": "r²SCAN", "program": "dft", "known_error": "On alloys and other crystals with few anions or none in our tests, it missed measured formation enthalpies by 0.05 eV per atom and volumes by 1.5% on average. Its competing phases and elements may have used any of our builds. Put on one zero, their energies agreed within 0.13 meV per atom in nine of ten, but about one magnetic run in fifty ended in another state."}, "notes": ["A learned potential took the relaxation's first steps, and DFT finished it. No distortion of lower symmetry was looked for, except any that an order of spins or orbitals brings, so the crystal may be unstable against one.", "The values with spin–orbit coupling rest on a further run, with no atom moved. All the others leave it out.", "The hull is built from a list of measured and predicted phases of these elements, in the same method. Most of those were relaxed by a learned potential and then loosely by DFT, which in a few left the potential's cell as it was.", "In our tests the cohesive energies of 22 transition metals missed by 0.4 eV per atom on average, and a compound carries its elements' errors in proportion.", "The states at the Fermi level are averaged over about 0.1 eV.", "A label such as Pd1 counts that element's sites, in the structure's order.", "The formation energy is relative to fcc Pd (ferromagnetic in r²SCAN, unlike the real metal; the moments lower that metal by about 10 meV per Pd atom), fcc Au and black As (not its usual form)."], "caution": "Some of these results are doubtful; see the notes after them.", "values": {"formation_energy_eV_per_atom": -0.248, "energy_above_hull_meV_per_atom": 15, "cohesive_energy_eV_per_atom": 4.08, "band_gap_eV": 0.0, "states_at_fermi_level_per_eV_per_atom": 0.43, "unenhanced_sommerfeld_coefficient_mJ_per_K2_per_mol_of_atoms": 1.0, "density_g_per_cm3": 11.91, "volume_Å3_per_atom": 16.01, "magnetic_order": "none", "formation_energy_with_spin_orbit_eV_per_atom": -0.248, "band_gap_with_spin_orbit_eV": 0.0, "states_at_fermi_level_with_spin_orbit_per_eV_per_atom": 0.43, "dimensions_of_bonding": 3, "is_polar": false, "nearest_neighbours_Å": {"Pd–As": 2.48, "Pd–Au": 2.82}, "neighbours": {"Pd1": "4 Au at 2.82 Å and 8 Pd at 2.86 Å [cuboctahedron]", "Pd2": "2 As at 2.48 Å (107° apart), 7 Pd (4 at 2.82, 2 at 2.86 and 1 at 2.94 Å) and 2 Au at 2.86 Å", "Au": "12 Pd (4 at 2.82 and 8 at 2.86 Å) [cuboctahedron]", "As": "8 Pd at 2.48 Å [AsPd₈ cube]"}, "shortest_distances_of_other_pairs_Å": {"Au–Au": 3.99}, "lowest_mixture_of_other_formulas": [{"formula": "Pd5As", "space_group": "C2/m", "share_of_atoms": 0.429, "formation_energy_eV_per_atom": -0.273, "structure_is_from": "the Materials Project"}, {"formula": "Pd3As", "space_group": "I-4", "share_of_atoms": 0.286, "formation_energy_eV_per_atom": -0.368, "structure_is_from": "the Materials Project"}, {"formula": "PdAu", "space_group": "I4_1/amd", "share_of_atoms": 0.286, "formation_energy_eV_per_atom": -0.111, "structure_is_from": "our own calculations"}], "energy_above_that_mixture_meV_per_atom": 6}, "structure": {"cell": {"a": 3.993, "c": 7.03}, "sites": [["Pd", "1a", 0, 0, 0], ["Pd", "4i", 0, 0.5, 0.2906], ["Au", "1c", 0.5, 0.5, 0], ["As", "1d", 0.5, 0.5, 0.5]], "relaxed_in": "r²SCAN", "before_relaxation": {"source": "a calculated one from the Alexandria database", "space_group": "P4/mmm", "cell": {"a": 4.036, "c": 7.095}, "sites": [["Pd", "1a", 0, 0, 0], ["Pd", "4i", 0, 0.5, 0.2911], ["Au", "1c", 0.5, 0.5, 0], ["As", "1d", 0.5, 0.5, 0.5]]}}, "notes_on_the_results": {"notes": ["The crystal lies 15 meV per atom above another structure of this formula, one built by analogy with a form of Pd₅CuAs, in space group P4/mmm too but with its atoms arranged differently. That structure has a formation energy of −0.263 eV per atom and 16.0 Å³ per atom, and is listed with 7 atoms in its primitive cell. On its own mesh of k-points, that structure's gap is zero in r²SCAN.", "The relaxed crystal is itself among the listed phases, one from Alexandria.", "No lower state came from starting with parallel or opposed spins."]}, "run_times": {"relaxation_and_ground_state": ["The learned potential PET-MAD, first guess at the structure, which DFT may not use (7 atoms): 10 s on 4 vCPUs (Intel Xeon).", "r²SCAN single point, 12 runs: from 7 s (7 atoms, 72 k-points, spin-polarised) to 42 s (14 atoms, 196 k-points, spin-polarised, light settings) on 4 vCPUs, summing to 4.0 min.", "r²SCAN single point (14 atoms, 192 k-points, spin-polarised, light settings): 8 s on 16 vCPUs (AMD EPYC).", "r²SCAN relaxation (7 atoms, 384 k-points, 5 steps): 25 s on 4 vCPUs (Intel Xeon).", "r²SCAN relaxation (7 atoms, 810 k-points, 4 steps): 7 s on 16 vCPUs (AMD EPYC).", "r²SCAN single point with band energies (7 atoms, 384 k-points, bands at 205 k-points): 11 s on 4 vCPUs (AMD EPYC).", "r²SCAN single point with density of states (7 atoms, 216 k-points, 1,728-point k-mesh for the density of states): 23 s on 4 vCPUs (Intel Xeon).", "r²SCAN+SOC single point with density of states (7 atoms, 216 k-points, 1,728-point k-mesh for the density of states): 15 s on 16 vCPUs (AMD EPYC).", "Together these used 29 vCPU-minutes."]}}